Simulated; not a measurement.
{"formula": "K2NpPuS4", "space_group": "P2/m", "property": "Mössbauer parameters", "of": {"nucleus": "237Np"}, "method": {"name": "r²SCAN+rVV10", "program": "dft", "known_error": "In our tests its isomer shifts missed 6 measured ones by 6 mm/s on average, of a range of 92."}, "notes": ["The parameters are for atoms at rest. They are calculated with harder PAW data than usual. Velocities are for the γ ray of 59.54 keV. The coupling is eQVzz, for the ground level's tabulated quadrupole moment Q of +3886 mb (Stone, IAEA, INDC(NDS)-0833, 2021).", "The isomer shift is against NpAl₂, from the density at the nucleus by a straight line that is fitted to the measured shifts of 6 sites. So few sites, of which only one is in a metal, make the known error itself unsure. The one of Np(VI) was missed by 16 mm/s when it was left out of the fit. We haven't compared this nucleus's calculated couplings with measured ones.", "Spin–orbit coupling is left out, which can move the gradients at and beside Np and Pu. In our tests it moved some heavy elements' by next to nothing, and Bi's in Bi₂Se₃ by over half.", "The gradients are those of the magnetic state, whose order, uneven filling of the orbitals or slight distortion can give a site a gradient or an asymmetry that the structure's symmetry forbids.", "The remaining notes are on the crystal's structure and ground state.", "A partly filled 5f shell has several states in r²SCAN, and a calculation can end in one that is up to 0.1 eV per atom above the lowest, with another gap and another ranking of the magnetic orders.", "The ground state's moments on neptunium and plutonium are the spins alone, without the orbital moments that spin–orbit coupling brings. The real moments on neptunium and plutonium, and their order, may be quite different, or they may vanish.", "r²SCAN puts the filled 5f levels of neptunium and plutonium too high and the empty ones too low, so the real gap may be much wider than r²SCAN's.", "The ground state's two gaps alone don't show whether spin–orbit coupling has inverted the bands.", "r²SCAN+rVV10 can choose the wrong magnetic order, or give one to a crystal that really has none."], "caution": "The crystal's structure or ground state is in some doubt; see the notes after the results.", "structure": {"cell": {"a": 7.148, "b": 4.157, "c": 7.628, "beta": 108.3}, "sites": [["K", "1a", 0, 0, 0], ["K", "1e", 0.5, 0.5, 0], ["Np", "1f", 0, 0.5, 0.5], ["Pu", "1g", 0.5, 0, 0.5], ["S", "2m", 0.2362, 0, 0.7073], ["S", "2n", 0.2647, 0.5, 0.2934]], "relaxed_in": "r²SCAN+rVV10", "starting_structure": "a calculated one from the Alexandria database"}, "values": {"sites": {"Np": {"isomer_shift_mm_per_s": 21, "quadrupole_coupling_mm_per_s": null}}}, "ground_state": {"method": "r²SCAN+rVV10", "program": "dft", "energy_above_hull_meV_per_atom": 0, "magnetic_order": "ferromagnetic", "kind_of_order_is_decided_in_this_method": false}, "notes_on_the_results": {"notes": ["At Np the calculation gives a quadrupole coupling eQVzz of +27.67 mm/s, from Vzz = +14.1 at 63° to its shortest bond (to S) and η = 0.00, with Vzz in 10²¹ V/m².", "No quadrupole coupling is given as a value, since the f shell may be partly filled, and this calculation can't be relied on for which of its orbitals are filled.", "No hyperfine field is given, since at Np it usually comes mostly from the 5f electrons' orbital moment, which needs spin–orbit coupling.", "The remaining notes are on the crystal's structure and ground state.", "The magnetic order is undecided, since the lowest states are too close to rank with confidence."]}, "run_times": {"this_property": ["r²SCAN+rVV10 single point with electric field gradients (8 atoms, 200 k-points, spin-polarised, 800 eV cutoff): 11 min on 16 vCPUs (Intel Xeon)."]}}